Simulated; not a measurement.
{"series": "Mo adatoms on metals' fcc (110) faces", "what_changes": "the substrate's metal", "about": "These values are gathered from the members' own records, and the series may have further members that aren't given here. A pair of members is compared in the methods that have both. The methods disagree on it if two put it in opposite orders, each by more than any stated margin, and it's otherwise too close to tell if one is within that margin. Signs are counted likewise. A percentage is null where the mean size is within the margin. Agreement between methods doesn't show that they're right.", "quantities": [{"quantity": "barrier for hopping, in any other direction, in eV", "methods_and_checks": ["Plane-wave PAW in the DFT code. Sites and paths were searched on a learned potential that was corrected to each member's first method, and were converged in every semilocal one, while any hybrid's values are single points. A barrier for hopping is the highest saddle on the lowest route that was found from the adatom's lowest site to a copy of it, less that site's energy. On flat faces, mostly of metals, r²SCAN+rVV10's barriers have a median error of 26% against 87 measurements, which misses our mark of 20%."], "members": [{"member": "Al(110)", "note": "Its own record lists a doubt, and the adatom is only metastable on the surface. A rearranged structure has an adsorption energy of -5.59 eV in r²SCAN+rVV10.", "r²SCAN+rVV10": 2.197, "PBEsol": 2.264, "RPBE": 1.792}, {"member": "Cu(110)", "note": "Its own record lists a doubt, and the adatom is only metastable on the surface. A rearranged structure has an adsorption energy of -3.43 eV in r²SCAN+rVV10.", "r²SCAN+rVV10": 1.277, "PBEsol": 1.656, "RPBE": 1.227}, {"member": "Rh(110)", "note": "Its own record lists a doubt, and the adatom is only metastable on the surface. A rearranged structure has an adsorption energy of -7.19 eV in PBEsol.", "PBEsol": 2.0, "r²SCAN+rVV10": 1.681, "RPBE": 1.665}, {"member": "Ag(110)", "note": "Its own record lists a doubt, and the adatom is only metastable on the surface. A rearranged structure has an adsorption energy of -2.81 eV in r²SCAN+rVV10.", "r²SCAN+rVV10": 1.068, "PBEsol": 1.35, "RPBE": 0.96}, {"member": "Ir(110)", "note": "Its own record lists a doubt.", "PBEsol": 1.909, "r²SCAN+rVV10": 1.661, "RPBE": 1.552}], "agreement": {"margin": 0.02, "all methods": {"on_each_member's_sign": {"agree": 5, "disagree": 0}, "on_each_pair's_order": {"agree": 9, "disagree": 0, "too_close_to_tell": 1}}, "PBEsol against r²SCAN+rVV10": {"on_each_member's_sign": {"agree": 5, "disagree": 0}, "on_each_pair's_order": {"agree": 9, "disagree": 0, "too_close_to_tell": 1}, "mean_difference": 0.259, "mean_absolute_difference_as_percent_of_the_mean_size": 16.4, "mean_absolute_difference_in_changes_between_members_as_percent_of_their_mean_size": 26.1}, "RPBE against r²SCAN+rVV10": {"on_each_member's_sign": {"agree": 5, "disagree": 0}, "on_each_pair's_order": {"agree": 9, "disagree": 0, "too_close_to_tell": 1}, "mean_difference": -0.138, "mean_absolute_difference_as_percent_of_the_mean_size": 8.7, "mean_absolute_difference_in_changes_between_members_as_percent_of_their_mean_size": 31.4}}}, {"quantity": "barrier for exchange with a surface atom, in eV", "methods_and_checks": ["Plane-wave PAW in the DFT code. Sites and paths were searched on a learned potential that was corrected to each member's first method, and were converged in every semilocal one, while any hybrid's values are single points. In an exchange the adatom takes a surface atom's place, and that atom becomes the adatom. On flat faces, mostly of metals, r²SCAN+rVV10's barriers have a median error of 26% against 87 measurements, which misses our mark of 20%."], "members": [{"member": "Al(110)", "note": "Its own record lists a doubt, and the adatom is only metastable on the surface. A rearranged structure has an adsorption energy of -5.59 eV in r²SCAN+rVV10.", "r²SCAN+rVV10": 0.135, "PBEsol": 0.105, "RPBE": 0.124}, {"member": "Cu(110)", "note": "Its own record lists a doubt, and the adatom is only metastable on the surface. A rearranged structure has an adsorption energy of -3.43 eV in r²SCAN+rVV10.", "r²SCAN+rVV10": 0.234, "PBEsol": 0.161, "RPBE": 0.16}, {"member": "Rh(110)", "note": "Its own record lists a doubt, and the adatom is only metastable on the surface. A rearranged structure has an adsorption energy of -7.19 eV in PBEsol.", "PBEsol": 0.446, "r²SCAN+rVV10": 0.345, "RPBE": 0.35}, {"member": "Ag(110)", "note": "Its own record lists a doubt, and the adatom is only metastable on the surface. A rearranged structure has an adsorption energy of -2.81 eV in r²SCAN+rVV10.", "r²SCAN+rVV10": 0.205, "PBEsol": 0.191, "RPBE": 0.137}, {"member": "Ir(110)", "note": "Its own record lists a doubt.", "PBEsol": 0.933, "r²SCAN+rVV10": 0.89, "RPBE": 0.811}], "agreement": {"margin": 0.02, "all methods": {"on_each_member's_sign": {"agree": 5, "disagree": 0}, "on_each_pair's_order": {"agree": 8, "disagree": 1, "too_close_to_tell": 1}}, "PBEsol against r²SCAN+rVV10": {"on_each_member's_sign": {"agree": 5, "disagree": 0}, "on_each_pair's_order": {"agree": 9, "disagree": 1}, "mean_difference": 0.0054, "mean_absolute_difference_as_percent_of_the_mean_size": 14.4, "mean_absolute_difference_in_changes_between_members_as_percent_of_their_mean_size": 25.5}, "RPBE against r²SCAN+rVV10": {"on_each_member's_sign": {"agree": 5, "disagree": 0}, "on_each_pair's_order": {"agree": 9, "disagree": 0, "too_close_to_tell": 1}, "mean_difference": -0.0454, "mean_absolute_difference_as_percent_of_the_mean_size": 13.1, "mean_absolute_difference_in_changes_between_members_as_percent_of_their_mean_size": 14.0}}}, {"quantity": "adsorption energy, in eV", "methods_and_checks": ["Plane-wave PAW in the DFT code. Sites and paths were searched on a learned potential that was corrected to each member's first method, and were converged in every semilocal one, while any hybrid's values are single points. An adsorption energy is from the clean slab and the free atom, and is negative where the atom binds. Against 26 measured adsorption energies of metal atoms, nearly all on metals, r²SCAN+rVV10's median error is 26% (0.53 eV; always guessing the measured median gives 15%), and it binds too strongly in 21. That misses our mark of 10%."], "members": [{"member": "Al(110)", "note": "Its own record lists a doubt, and the adatom is only metastable on the surface. A rearranged structure has an adsorption energy of -5.59 eV in r²SCAN+rVV10.", "r²SCAN+rVV10": -4.307, "PBEsol": -5.509, "RPBE": -4.309}, {"member": "Cu(110)", "note": "Its own record lists a doubt, and the adatom is only metastable on the surface. A rearranged structure has an adsorption energy of -3.43 eV in r²SCAN+rVV10.", "r²SCAN+rVV10": -3.061, "PBEsol": -3.675, "RPBE": -2.57}, {"member": "Rh(110)", "note": "Its own record lists a doubt, and the adatom is only metastable on the surface. A rearranged structure has an adsorption energy of -7.19 eV in PBEsol.", "PBEsol": -6.495, "r²SCAN+rVV10": -5.244, "RPBE": -5.003}, {"member": "Ag(110)", "note": "Its own record lists a doubt, and the adatom is only metastable on the surface. A rearranged structure has an adsorption energy of -2.81 eV in r²SCAN+rVV10.", "r²SCAN+rVV10": -2.481, "PBEsol": -2.921, "RPBE": -1.941}, {"member": "Ir(110)", "note": "Its own record lists a doubt.", "PBEsol": -6.976, "r²SCAN+rVV10": -5.9, "RPBE": -5.491}], "agreement": {"margin": 0.02, "all methods": {"on_each_member's_sign": {"agree": 5, "disagree": 0}, "on_each_pair's_order": {"agree": 10, "disagree": 0}}, "PBEsol against r²SCAN+rVV10": {"on_each_member's_sign": {"agree": 5, "disagree": 0}, "on_each_pair's_order": {"agree": 10, "disagree": 0}, "mean_difference": -0.917, "mean_absolute_difference_as_percent_of_the_mean_size": 21.8, "mean_absolute_difference_in_changes_between_members_as_percent_of_their_mean_size": 24.5}, "RPBE against r²SCAN+rVV10": {"on_each_member's_sign": {"agree": 5, "disagree": 0}, "on_each_pair's_order": {"agree": 10, "disagree": 0}, "mean_difference": 0.336, "mean_absolute_difference_as_percent_of_the_mean_size": 8.0, "mean_absolute_difference_in_changes_between_members_as_percent_of_their_mean_size": 14.8}}}, {"quantity": "barrier for hopping, in the easiest direction, in eV", "methods_and_checks": ["Plane-wave PAW in the DFT code. Sites and paths were searched on a learned potential that was corrected to each member's first method, and were converged in every semilocal one, while any hybrid's values are single points. A barrier for hopping is the highest saddle on the lowest route that was found from the adatom's lowest site to a copy of it, less that site's energy. On flat faces, mostly of metals, r²SCAN+rVV10's barriers have a median error of 26% against 87 measurements, which misses our mark of 20%."], "members": [{"member": "Cu(110)", "note": "Its own record lists a doubt, and the adatom is only metastable on the surface. A rearranged structure has an adsorption energy of -3.43 eV in r²SCAN+rVV10.", "r²SCAN+rVV10": 0.151, "PBEsol": 0.183, "RPBE": 0.154}, {"member": "Rh(110)", "note": "Its own record lists a doubt, and the adatom is only metastable on the surface. A rearranged structure has an adsorption energy of -7.19 eV in PBEsol.", "PBEsol": 0.403, "r²SCAN+rVV10": 0.357, "RPBE": 0.36}, {"member": "Ir(110)", "note": "Its own record lists a doubt.", "PBEsol": 0.862, "r²SCAN+rVV10": 0.799, "RPBE": 0.786}], "agreement": {"margin": 0.02, "all methods": {"on_each_member's_sign": {"agree": 3, "disagree": 0}, "on_each_pair's_order": {"agree": 3, "disagree": 0}}, "PBEsol against r²SCAN+rVV10": {"on_each_member's_sign": {"agree": 3, "disagree": 0}, "on_each_pair's_order": {"agree": 3, "disagree": 0}, "mean_difference": 0.047, "mean_absolute_difference_as_percent_of_the_mean_size": 10.8, "mean_absolute_difference_in_changes_between_members_as_percent_of_their_mean_size": 4.8}, "RPBE against r²SCAN+rVV10": {"on_each_member's_sign": {"agree": 3, "disagree": 0}, "on_each_pair's_order": {"agree": 3, "disagree": 0}, "mean_difference": -0.00233, "mean_absolute_difference_as_percent_of_the_mean_size": 1.5, "mean_absolute_difference_in_changes_between_members_as_percent_of_their_mean_size": 2.5}}}]}